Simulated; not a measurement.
{"formula": "UNiGa", "space_group": "P-62m", "property": "surface energy and work function", "of": {"face": "(0 0 0 1)", "terminations": ["Ni2Ga3, with U3Ni at 1.98 Å beneath it as cut", "U3Ni, with Ni2Ga3 at 1.98 Å beneath it as cut"]}, "method": {"name": "r²SCAN on a slab", "program": "dft", "known_error": "In our r²SCAN tests on four faces of Fe and Ni, work functions were 0.25 to 1.0 eV too low, and Fe's mean surface energy matched measurement; other magnets' are untested."}, "notes": ["The slab was started in the crystal's magnetic order, and no other was tried at the face.", "Its f electrons can settle in other orbitals than the crystal's, which isn't checked directly. In our tests that moved a metal's surface energy by about 0.1 J/m², and made an oxide's far too high.", "The surface stress is rough: in our test on one face of a metal, it went from 0.8 to 1.9 N/m with the mesh and the thickness.", "The moments are sizes, for each element's outermost atoms, however deep those lie. Each is within a sphere whose radius is about 0.4 of its atom's shortest bond, so a change in that bond at the face changes the value by that alone.", "The slab's two sides differ, so its energy and stress are their means, and any pair of numbers is in the order of the terminations.", "The slab is bare and stoichiometric. A learned potential (PET-OMat) chose its cut and starting positions, from which r²SCAN relaxed it, with its middle held. A reconstruction may have been missed, and no other thickness was tried.", "The values leave out spin–orbit coupling.", "The remaining notes are on the crystal's structure and ground state.", "A partly filled 5f shell has several states in r²SCAN, and a calculation can end in one that is up to 0.1 eV per atom above the lowest, with another gap and another ranking of the magnetic orders. In our tests, r²SCAN's volumes for metals with moments on uranium ran from 4% too small to 7% too large.", "DFT can miss strong correlation in the 5f bands of uranium, so the real states at the Fermi level may be quite different.", "r²SCAN can give a metal moments that are too large, or that the real one lacks, and can choose the wrong order."], "caution": "The crystal's structure or ground state is in some doubt; see the notes after the results.", "values": {"mean_surface_energy_J_per_m2": 1.77, "work_function_eV": [4.66, 3.17], "mean_tensile_surface_stress_averaged_over_directions_N_per_m": 2.3, "outer_atoms_move_out_from_slab_middle_A": [{"Ga": 0.04, "Ni": -0.17}, {"U": -0.02, "Ni": -0.12}], "moment_within_spheres_of_topmost_atoms_μB": [{"U": 1.79}, {"U": 2.38}], "their_moment_within_spheres_in_the_crystal_μB": [{"U": 1.92}, {"U": 1.92}]}, "structure": {"cell": {"a": 6.742, "c": 3.962}, "sites": [["U", "3f", 0.4287, 0, 0], ["Ni", "1a", 0, 0, 0], ["Ni", "2d", "1/3", "2/3", 0.5], ["Ga", "3g", 0.7656, 0, 0.5]], "relaxed_in": "r²SCAN", "starting_structure": "a measured one from the Crystallography Open Database", "slab": {"atoms": 54, "thickness_A": 11.9, "surface_cell": {"a": 6.77, "b": 11.63, "gamma": 90.0}}}, "ground_state": {"method": "r²SCAN", "program": "dft", "energy_above_hull_meV_per_atom": 0, "magnetic_order": "antiferromagnetic"}, "notes_on_the_results": {"notes": ["The cut breaks 22.9 U–Ga (3.01 to 3.20 Å), 15.2 U–Ni (2.81 to 2.82 Å) and 7.6 Ni–Ga (2.52 to 2.54 Å) bonds per nm², for the two new faces together.", "The remaining notes are on the crystal's structure and ground state.", "The ground state's moments on uranium are the spins alone, without the orbital moments that spin–orbit coupling brings. The real moments on uranium, and their order, may be quite different, and in many such metals they vanish.", "In its magnetic order, a distortion strains the crystal by up to 0.4% and shifts atoms by up to 0.03 Å, which is averaged out in the structure that is given.", "Spin–orbit coupling takes the ground state's density of states at the Fermi level from 0.51 to 0.76 per eV per atom. So large a change may come from a sharp peak, and is then unreliable."]}, "run_times": {"this_property": ["The learned potential PET-OMat, first guess at the structure, which DFT may not use (18 atoms): 10 s on 4 vCPUs (AMD EPYC).", "The learned potential PET-OMat, screening and relaxations of candidate slabs, 3 runs (at most 96 atoms): from 25 s (1 face) to 5.5 min (9 faces) on 16 vCPUs (AMD EPYC), summing to 8.1 min.", "r²SCAN relaxation in a fixed cell, 3 runs (spin-polarised, cell with vacuum): from 4.7 min (36 atoms, 25 k-points, 5 steps) to 19 min (54 atoms, 24 k-points, 5 steps) on 16 vCPUs (AMD EPYC), summing to 39 min.", "r²SCAN single point, 6 runs (spin-polarised): from 3.3 min (18 atoms, 588 k-points) to 13 min (54 atoms, 49 k-points, cell with vacuum) on 16 vCPUs (AMD EPYC), summing to 41 min.", "r²SCAN relaxation in a fixed cell, with its SCF unconverged, 2 runs (72 atoms, 15 k-points, spin-polarised, cell with vacuum): 2.7 to 4.5 h each on 16 vCPUs (AMD EPYC).", "r²SCAN relaxation in a fixed cell, out of memory (72 atoms, 15 k-points, spin-polarised, cell with vacuum): 2 s on 32 vCPUs (AMD EPYC).", "Together these used 139 vCPU-hours.", "These runs were for 4 cuts of its faces together."]}}